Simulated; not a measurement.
{"formula": "NaY3SiS7", "space_group": "P6_3", "property": "surface energy and band edges", "of": {"face": "(1 1 -2 0)", "termination": "half a plane of Na2Si2S2, with 2 S at 0.32 Å beneath it as cut"}, "method": {"name": "r²SCAN on a slab, with HSE06 for the band edges that are marked so", "program": "dft", "known_error": "In our tests on ten faces, ionisation energies were on average 0.4 eV off in HSE06 and 0.8 in r²SCAN, and up to 1.1 and 1.7 too low (MgO), and seven faces' affinities 0.3 and 0.4 eV off on average, and up to 0.9 and 1.2; the surface energy is untested."}, "notes": ["The band edges are the crystal's own, and leave out the face's states in the gap.", "The cut leaves half of one plane on each side, and a face that ends in a whole plane can have very different values.", "The cut breaks 12.1 Y–S (2.78 to 2.95 Å), 6.1 Na–S (2.68 to 2.70 Å) and 2.0 Si–S (2.14 Å) bonds per nm², for the two new faces together.", "The slab is bare and stoichiometric. A learned potential (PET-OMat) chose its cut and starting positions, from which r²SCAN relaxed it, with its middle held. A reconstruction may have been missed.", "The remaining notes are on the crystal's structure and ground state.", "The gap in r²SCAN is typically 20 to 30% too narrow, by our tests."], "caution": "Some of these results are doubtful; see the notes after them.", "structure": {"cell": {"a": 9.945, "c": 5.742}, "sites": [["Na", "2a", 0, 0, 0], ["Y", "6c", 0.1315, 0.3623, 0.2849], ["Si", "2b", "1/3", "2/3", 0.8727], ["S", "2b", "1/3", "2/3", 0.5055], ["S", "6c", 0.0971, 0.2612, 0.7472], ["S", "6c", 0.1087, 0.5853, 0.0223]], "relaxed_in": "r²SCAN", "starting_structure": "a measured one from the Crystallography Open Database", "slab": {"atoms": 120, "thickness_A": 24.9, "surface_cell": {"a": 5.74, "b": 17.23, "gamma": 90.0}}}, "values": {"surface_energy_J_per_m2": 0.74, "ionisation_energy_eV": 5.92, "electron_affinity_eV": 3.33, "ionisation_energy_hse06_eV": 6.32, "electron_affinity_hse06_eV": 3.15, "gap_at_face_eV": 2.07, "filled_surface_states_above_valence_top_eV": 0.52, "tensile_surface_stress_averaged_over_directions_N_per_m": 0.4, "outer_atoms_move_out_from_slab_middle_A": {"Si": -1.05, "S": -0.15, "Na": 0.35}}, "ground_state": {"method": "r²SCAN", "program": "dft", "energy_above_hull_meV_per_atom": 60, "magnetic_order": "none"}, "notes_on_the_results": {"notes": ["Relaxing forms new Si–S bonds of 2.31 Å in place of severed ones.", "It moves S atoms by up to 1.9 Å, so the values are of a face that has rearranged, and may no longer end as it was cut."]}, "run_times": {"this_property": ["The learned potential PET-OMat, first guess at the structure, which DFT may not use (24 atoms): 7 s on 4 vCPUs (Intel Xeon).", "The learned potential PET-OMat, screening and relaxations of candidate slabs, 5 runs (at most 128 atoms): from 55 s (1 face) to 8.6 min (13 faces) on 16 vCPUs (AMD EPYC), summing to 14 min.", "r²SCAN relaxation in a fixed cell, 4 runs (cell with vacuum): from 36 s (48 atoms, 6 k-points, 6 steps) to 89 s (120 atoms, 3 k-points, 6 steps) on 16 vCPUs (Intel Xeon), summing to 4.0 min.", "r²SCAN single point, 14 runs: from 21 s (72 atoms, 3 k-points, cell with vacuum) to 13 min (120 atoms, 24 k-points, cell with vacuum) on 16 vCPUs (Intel Xeon), summing to 33 min.", "r²SCAN single point, 5 runs (24 atoms): from 30 s (36 k-points) to 84 s (42 k-points) on 4 vCPUs (Intel Xeon), summing to 4.3 min.", "r²SCAN single point with band energies, 2 runs (bands at 18 k-points, cell with vacuum): 89 s (72 atoms, 12 k-points) and 6.4 min (120 atoms, 8 k-points) on 16 vCPUs (Intel Xeon).", "r²SCAN single point with band energies (24 atoms, 36 k-points, bands at 1 k-point): 34 s on 4 vCPUs (Intel Xeon).", "HSE06 single point with band energies (24 atoms, 36 k-points, bands at 3 k-points): 1.7 min on 16 vCPUs (Intel Xeon).", "HSE06 single point, 2 runs (cell with vacuum): 2.1 min (48 atoms, 6 k-points) and 4.0 min (72 atoms, 3 k-points) on 16 vCPUs (Intel Xeon).", "Together these used 18 vCPU-hours.", "These runs were for 6 cuts of its faces together."]}}